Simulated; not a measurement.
{"material": "amorphous Ga₀.₈Y₀.₂O₁.₅ on 4H-SiC", "family": "amorphous insulators on GaN and silicon carbide", "design": {"channel": "4H-SiC", "host": "Ga", "guest": "Y", "share": 0.2, "nitrogen": 0}, "what": "one cell of amorphous Ga₀.₈Y₀.₂O₁.₅", "formula": "Ga37Y9O69", "method": "Quenched from the melt with the learned potential PET-MAD, which also gave the vibrations, and relaxed with its cell in r²SCAN (our DFT code). The gap with vibrations is from one snapshot, so its difference from the gap at rest is noisy. A gap is at Γ. It passes over one filled level for every 20 anions, and up to as many empty ones that are spread over fewer than ten atoms. The optical permittivity is from r²SCAN in VASP.", "check_against_measurements": {"summary": "Barriers for holes were compared with 18 photoemission values from three groups, mostly of simple oxides on GaN. A change of insulator within one group's values was 0.63 eV off, against 1.03 eV for predicting no change, but among the metal oxides alone it was hardly better than predicting no change. Barriers for electrons failed the same check (1.6 eV off, no better than no change), and oxynitrides, the interface's own dipole and the other properties are unchecked.", "properties": {"barrier for holes": {"bar": "missed, with an error in a change of 0.63 eV, where 0.5 was allowed and predicting no change gives 1.03", "least_change_taken_as_resolved": "0.65 eV"}}, "failed": {"barrier for electrons": "an error in a change of 1.63 eV, against a bar of 0.50 and 1.60 for predicting no change"}}, "known_limit": "Against 12 measured cases on GaN and SiC, ten of this method's conduction edges were within about 0.8 eV, as often high as low. MgO's was about 3 eV too low, and that of an oxide of Al and Ti 1.5 eV too high. So a change in the barrier for electrons between insulators was no better than predicting none.", "caveats": ["By our own rule, a cell is partly crystallised if its cations' strongest Bragg peak is over half a perfect crystal's. Glassy ones have 0.15 to 0.4 of it, and some lie between.", "The hybrid's gaps of these glasses can miss those of real films by about 2 eV either way. Silica's is 9.9 eV against a measured 8.9 (Afanas'ev and Stesmans, 2000), and MgO's barriers on GaN are 2.3 eV for holes and 0.1 for electrons, against a measured 1.2 and 2.8 (Supardan and colleagues, 2019)."], "quench_ps": 13.8, "partly_crystallised": false, "density_g_cm3": 4.989, "optical_permittivity_zz": 3.417, "gap_ev": {"r2scan": 3.251, "hse06": 4.374, "dielectric_dependent_pbe0": 5.533, "dielectric_dependent_pbe0_with_vibrations": 5.231}, "cations": {"Ga": {"anions_around": 4.297, "median_bond_angstrom": 1.867}, "Y": {"anions_around": 6.444, "median_bond_angstrom": 2.315}}, "largest_force_left_ev_angstrom": 0.023, "structure_from_learned_potential": {"lattice_angstrom": [[11.435, 0.0, 0.0], [0.0, 11.435, 0.0], [0.0, 0.0, 11.435]], "sites_fractional": [["Ga", 0.481, 0.7985, 0.18], ["O", 0.859, 0.5034, 0.0924], ["O", 0.1282, 0.8991, 0.907], ["O", 0.6031, 0.1337, 0.1474], ["O", 0.5193, 0.6603, 0.1091], ["O", 0.2809, 0.7114, 0.0129], ["Ga", 0.6149, 0.292, 0.1516], ["Ga", 0.4374, 0.2839, 0.4572], ["O", 0.383, 0.6665, 0.4958], ["Ga", 0.7424, 0.3431, 0.4016], ["O", 0.1498, 0.3755, 0.7388], ["O", 0.4121, 0.1173, 0.4528], ["Ga", 0.0106, 0.9106, 0.0168], ["Y", 0.9879, 0.5301, 0.4367], ["Y", 0.807, 0.0924, 0.1794], ["O", 0.0364, 0.4033, 0.2826], ["O", 0.3512, 0.0877, 0.0024], ["Y", 0.2588, 0.0122, 0.8489], ["O", 0.7882, 0.6689, 0.7341], ["O", 0.168, 0.5242, 0.5188], ["Ga", 0.7179, 0.8807, 0.3648], ["Ga", 0.3636, 0.396, 0.2007], ["O", 0.6355, 0.3531, 0.9959], ["O", 0.3338, 0.526, 0.692], ["Ga", 0.4207, 0.0064, 0.615], ["Ga", 0.24, 0.4168, 0.6103], ["O", 0.0185, 0.3017, 0.0747], ["O", 0.2711, 0.0522, 0.6613], ["O", 0.1897, 0.7796, 0.4839], ["O", 0.5822, 0.618, 0.3431], ["O", 0.4011, 0.0357, 0.2379], ["O", 0.424, 0.9378, 0.7729], ["O", 0.4885, 0.8897, 0.0421], ["O", 0.1756, 0.1555, 0.2053], ["Ga", 0.5214, 0.4029, 0.8955], ["Ga", 0.422, 0.6487, 0.9782], ["O", 0.158, 0.1844, 0.9188], ["O", 0.058, 0.8243, 0.1467], ["O", 0.4509, 0.4471, 0.4929], ["Ga", 0.0451, 0.2485, 0.2314], ["Ga", 0.2898, 0.1277, 0.3222], ["O", 0.7794, 0.5051, 0.419], ["Ga", 0.2514, 0.6471, 0.5924], ["O", 0.5978, 0.6301, 0.612], ["O", 0.8141, 0.4381, 0.8391], ["O", 0.1668, 0.0871, 0.4225], ["Ga", 0.4342, 0.5644, 0.3786], ["Ga", 0.763, 0.3051, 0.9002], ["O", 0.5504, 0.1022, 0.6405], ["O", 0.8582, 0.0014, 0.8204], ["Ga", 0.5041, 0.0067, 0.3626], ["Ga", 0.0741, 0.7956, 0.5945], ["Ga", 0.3369, 0.807, 0.4266], ["Ga", 0.2011, 0.1535, 0.5625], ["O", 0.9905, 0.5768, 0.8422], ["Ga", 0.676, 0.1428, 0.526], ["O", 0.9413, 0.1534, 0.2968], ["O", 0.8172, 0.2318, 0.4927], ["Ga", 0.9286, 0.7814, 0.2376], ["Ga", 0.6447, 0.6333, 0.7972], ["Ga", 0.8601, 0.5525, 0.9392], ["O", 0.4004, 0.4923, 0.9483], ["Ga", 0.0074, 0.3207, 0.6893], ["O", 0.9834, 0.9221, 0.5988], ["O", 0.6618, 0.0377, 0.3992], ["O", 0.7467, 0.3083, 0.2423], ["O", 0.2916, 0.3303, 0.0741], ["O", 0.7165, 0.6347, 0.9596], ["O", 0.9363, 0.439, 0.6126], ["O", 0.7028, 0.2215, 0.7713], ["O", 0.9645, 0.675, 0.5812], ["O", 0.9828, 0.0586, 0.0619], ["O", 0.3512, 0.284, 0.3167], ["O", 0.5246, 0.4155, 0.1945], ["O", 0.5803, 0.0598, 0.9122], ["O", 0.7867, 0.7291, 0.1728], ["Ga", 0.7731, 0.7859, 0.0096], ["O", 0.926, 0.7852, 0.9518], ["Y", 0.1176, 0.7047, 0.9038], ["Ga", 0.9882, 0.1846, 0.9615], ["Y", 0.1901, 0.6789, 0.1925], ["O", 0.1736, 0.7286, 0.7108], ["O", 0.7896, 0.0433, 0.6011], ["Y", 0.8169, 0.8537, 0.6766], ["Y", 0.6786, 0.5654, 0.1706], ["O", 0.7413, 0.782, 0.4877], ["O", 0.8651, 0.9203, 0.3093], ["O", 0.7618, 0.9406, 0.0667], ["O", 0.6008, 0.2761, 0.4618], ["O", 0.5053, 0.7093, 0.8514], ["O", 0.6897, 0.8572, 0.8591], ["O", 0.3213, 0.5369, 0.2664], ["O", 0.8093, 0.1788, 0.9907], ["Ga", 0.0075, 0.4599, 0.1299], ["Ga", 0.2362, 0.179, 0.0634], ["O", 0.9389, 0.2316, 0.8061], ["O", 0.1124, 0.5571, 0.0612], ["Y", 0.9552, 0.0768, 0.4682], ["O", 0.5788, 0.8748, 0.2813], ["Ga", 0.4867, 0.5204, 0.6361], ["O", 0.0479, 0.1963, 0.5942], ["Ga", 0.7389, 0.0176, 0.9281], ["Ga", 0.5507, 0.162, 0.7904], ["Ga", 0.9131, 0.5714, 0.7004], ["Ga", 0.835, 0.1296, 0.7296], ["O", 0.4392, 0.2755, 0.8311], ["O", 0.302, 0.2809, 0.5628], ["O", 0.4445, 0.906, 0.4892], ["O", 0.3439, 0.7855, 0.2679], ["Ga", 0.5291, 0.874, 0.8775], ["Y", 0.2646, 0.3687, 0.8889], ["O", 0.5781, 0.4819, 0.7703], ["Ga", 0.6799, 0.6311, 0.4741], ["Ga", 0.4823, 0.047, 0.0854], ["O", 0.0136, 0.6612, 0.3031]]}, "structure_after_r2scan": {"lattice_angstrom": [[11.394, 0.031, 0.106], [0.031, 11.753, -0.329], [0.106, -0.329, 11.154]], "sites_fractional": [["Ga", 0.475, 0.8082, 0.1634], ["O", 0.8479, 0.4973, 0.1009], ["O", 0.1487, 0.9055, 0.9324], ["O", 0.5988, 0.1409, 0.1413], ["O", 0.5124, 0.6683, 0.0922], ["O", 0.2543, 0.659, 0.9762], ["Ga", 0.6224, 0.2952, 0.151], ["Ga", 0.4401, 0.2907, 0.4626], ["O", 0.3783, 0.6803, 0.4857], ["Ga", 0.7424, 0.3413, 0.4168], ["O", 0.1461, 0.3887, 0.774], ["O", 0.4137, 0.1273, 0.4507], ["Ga", 0.0194, 0.91, 0.0365], ["Y", 0.9869, 0.5214, 0.447], ["Y", 0.7942, 0.0842, 0.1993], ["O", 0.0214, 0.3874, 0.3027], ["O", 0.3616, 0.1091, 0.9935], ["Y", 0.261, 0.0222, 0.8486], ["O", 0.7924, 0.6606, 0.7141], ["O", 0.1695, 0.5237, 0.5356], ["Ga", 0.7097, 0.8768, 0.3626], ["Ga", 0.3664, 0.398, 0.2058], ["O", 0.6437, 0.3615, 0.9944], ["O", 0.3375, 0.5379, 0.699], ["Ga", 0.42, 0.0077, 0.6129], ["Ga", 0.232, 0.4222, 0.6392], ["O", 0.0076, 0.2928, 0.085], ["O", 0.2735, 0.065, 0.6609], ["O", 0.1726, 0.7784, 0.4212], ["O", 0.5909, 0.6168, 0.3407], ["O", 0.3995, 0.0349, 0.2305], ["O", 0.4222, 0.9345, 0.7627], ["O", 0.4748, 0.896, 0.0292], ["O", 0.1829, 0.1642, 0.1982], ["Ga", 0.5219, 0.3941, 0.8858], ["Ga", 0.4168, 0.6413, 0.9602], ["O", 0.1454, 0.1637, 0.9254], ["O", 0.0525, 0.8119, 0.1553], ["O", 0.4595, 0.4549, 0.4914], ["Ga", 0.0426, 0.2367, 0.2375], ["Ga", 0.2933, 0.136, 0.3176], ["O", 0.7806, 0.4987, 0.4413], ["Ga", 0.2668, 0.6401, 0.5947], ["O", 0.5887, 0.6382, 0.6151], ["O", 0.8685, 0.4047, 0.8555], ["O", 0.1708, 0.1023, 0.4228], ["Ga", 0.4424, 0.5666, 0.3789], ["Ga", 0.7705, 0.2963, 0.9054], ["O", 0.5611, 0.0845, 0.6336], ["O", 0.8436, 0.9883, 0.8138], ["Ga", 0.4995, 0.0107, 0.3573], ["Ga", 0.0831, 0.7974, 0.5579], ["Ga", 0.3297, 0.8091, 0.4086], ["Ga", 0.2081, 0.1702, 0.5694], ["O", 0.998, 0.588, 0.8536], ["Ga", 0.681, 0.1401, 0.5247], ["O", 0.9432, 0.1406, 0.3013], ["O", 0.8182, 0.2299, 0.4993], ["Ga", 0.9175, 0.7709, 0.2412], ["Ga", 0.6476, 0.6501, 0.7921], ["Ga", 0.8681, 0.5403, 0.9449], ["O", 0.4066, 0.4861, 0.9506], ["Ga", 0.0008, 0.3282, 0.7221], ["O", 0.9932, 0.9211, 0.5874], ["O", 0.6611, 0.0387, 0.3868], ["O", 0.7466, 0.2924, 0.2536], ["O", 0.2812, 0.3478, 0.0764], ["O", 0.7294, 0.6279, 0.9484], ["O", 0.9506, 0.4419, 0.6254], ["O", 0.713, 0.2131, 0.7713], ["O", 0.9736, 0.6832, 0.5852], ["O", 0.9661, 0.0507, 0.0711], ["O", 0.3588, 0.2873, 0.3161], ["O", 0.5284, 0.418, 0.196], ["O", 0.5869, 0.0438, 0.9003], ["O", 0.7822, 0.7283, 0.1595], ["Ga", 0.7775, 0.7873, 0.9965], ["O", 0.9336, 0.8021, 0.9417], ["Y", 0.1179, 0.7347, 0.8691], ["Ga", 0.9853, 0.1701, 0.9705], ["Y", 0.1728, 0.6755, 0.2157], ["O", 0.1873, 0.7547, 0.6815], ["O", 0.7989, 0.0371, 0.5879], ["Y", 0.8257, 0.8447, 0.6626], ["Y", 0.6651, 0.5724, 0.153], ["O", 0.737, 0.781, 0.4843], ["O", 0.8577, 0.9121, 0.3085], ["O", 0.7459, 0.9366, 0.0648], ["O", 0.6017, 0.2762, 0.4793], ["O", 0.4929, 0.7105, 0.8404], ["O", 0.685, 0.8223, 0.8427], ["O", 0.3231, 0.5398, 0.271], ["O", 0.8034, 0.1731, 0.9991], ["Ga", 0.9857, 0.4435, 0.1544], ["Ga", 0.2406, 0.1995, 0.0519], ["O", 0.9466, 0.2047, 0.8093], ["O", 0.1023, 0.5316, 0.0969], ["Y", 0.9685, 0.084, 0.4761], ["O", 0.5718, 0.8719, 0.2771], ["Ga", 0.4949, 0.5174, 0.6442], ["O", 0.0549, 0.2167, 0.6018], ["Ga", 0.7435, 0.0268, 0.9386], ["Ga", 0.562, 0.1517, 0.7871], ["Ga", 0.9273, 0.5804, 0.7027], ["Ga", 0.8398, 0.1147, 0.7274], ["O", 0.4603, 0.2661, 0.8179], ["O", 0.3053, 0.2967, 0.5728], ["O", 0.4287, 0.914, 0.4748], ["O", 0.3365, 0.7857, 0.2449], ["Ga", 0.5287, 0.8725, 0.8644], ["Y", 0.213, 0.4641, 0.9487], ["O", 0.5882, 0.4865, 0.7732], ["Ga", 0.6828, 0.6292, 0.4791], ["Ga", 0.4807, 0.052, 0.0777], ["O", 0.9906, 0.6484, 0.3083]]}, "run_times": ["r²SCAN and HSE06 on the channel's crystal in our DFT code (8 atoms): 8 s on 16 vCPUs (Intel Xeon).", "melt, quench and vibrations of the glass with PET-MAD, 6 runs (115 atoms): 2,628 to 3,649 s each on 4 vCPUs (AMD EPYC).", "r²SCAN relaxation of the glass in our DFT code, 6 runs (115 atoms): 201 to 495 s each on 16 vCPUs (AMD EPYC).", "levels of the glass in our DFT code, once with HSE06 and twice with dielectric-dependent PBE0, 6 runs (115 atoms): 337 to 720 s each on 16 vCPUs (AMD EPYC, Intel Xeon).", "melt and quench of the insulator on the channel with PET-MAD, 10 runs (290 atoms): 922 to 2,037 s each on 16 vCPUs (AMD EPYC, Intel Xeon).", "r²SCAN relaxation of the stack in our DFT code, 10 runs (386 atoms): 173 to 498 s each on 16 vCPUs (AMD EPYC, Intel Xeon)."]}